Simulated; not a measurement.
{"formula": "Ba2Ag5Sn3", "space_group": "Ibam", "property": "orbital make-up of the electronic states", "method": {"name": "r²SCAN, with Löwdin's projections of the states", "program": "our DFT code", "known_error": "In our tests on 61 crystals, our DFT code and VASP agreed within 0.05 eV on a centre and 1 point on a share nine times in ten, but another choice of orbitals often changes a share by 10 to 60% of itself, and typically moves a centre by 0.1 eV, or by 0.3 for an early metal's d and 0.7 for a metal's p."}, "notes": ["Our DFT code projects the states on free atoms' orbitals, made orthogonal by Löwdin's method, and our own script averages over energy, so counts and shares are approximate.", "A shell's centre is the mean energy of the middle 80% of its filled states, over all its element's atoms, and its marks are the means around their 10% and 90% points. Its count includes its share of the bonds, so a formally empty shell has one too.", "Energies are from the Fermi level, and states are counted down to −12 eV, or −17 for Ba 5p, Sn 5s and Sn 5p. A shell may have gaps between its marks, so its centre is a mean and needn't be a level. Weight in a distant band can pull a mark far out, and the centre too.", "Densities of states are of both spins, and are converged to about 5%, except beside narrow peaks and in dips. Those at the Fermi level are averaged over about 0.1 eV, so beside a steep edge they take in its tail.", "The rest of the states lies in shells that aren't named, such as most elements' outer s, or in no orbital, as between the atoms. Most metals' empty p shells aren't projected on, so their neighbours' counts and shares take in part of that weight.", "The empty d shell of Ba is projected on for the shares, and not for the counts.", "The d shell of Ba is wide enough to take in part of the neighbours' states, so its weight at the Fermi level can be too high.", "These states are calculated without spin–orbit coupling, which would split Ba 5p and Sn 5p."], "values": {"filled_shells": {"Ba 5p": {"electrons_per_atom": 6.0, "centre_eV": -13.7, "lower_mark_eV": -13.8, "upper_mark_eV": -13.5}, "Ag 4d": {"electrons_per_atom": 9.8, "centre_eV": -4.85, "lower_mark_eV": -5.5, "upper_mark_eV": -3.9}, "Sn 5s": {"electrons_per_atom": 1.7, "centre_eV": -7.2, "lower_mark_eV": -8.6, "upper_mark_eV": -2.5}, "Sn 5p": {"electrons_per_atom": 3.5, "centre_eV": -2.1, "lower_mark_eV": -5.3, "upper_mark_eV": -0.3}}, "states_at_the_fermi_level_per_eV_per_atom": 0.43, "mean_states_per_eV_per_atom_in_ranges_from_the_fermi_level": {"−1.5 to 0 eV": 0.49, "−0.3 to 0 eV": 0.52, "0 to 0.3 eV": 0.41, "0 to 1.5 eV": 0.34}, "shares_at_the_fermi_level_percent": {"Sn 5p": 51, "Ba 5d": 26, "Ag 4d": 8, "Sn 5s": 3, "the rest": 13}, "states_at_the_fermi_level_per_eV_per_atom_of_its_element": {"Ba 5d": 0.55, "Ag 4d": 0.068, "Sn 5s": 0.039, "Sn 5p": 0.73}}, "structure": {"cell": {"a": 11.458, "b": 13.382, "c": 6.871}, "sites": [["Ba", "8j", 0.2353, 0.1241, 0], ["Ag", "4a", 0, 0, 0.25], ["Ag", "8g", 0, 0.2683, 0.25], ["Ag", "8j", 0.1428, 0.3851, 0], ["Sn", "4b", 0.5, 0, 0.25], ["Sn", "8j", 0.1178, 0.8653, 0]], "relaxed_in": "r²SCAN", "starting_structure": "a calculated one from the Alexandria database"}, "ground_state": {"method": "r²SCAN", "program": "our DFT code", "energy_above_hull_meV_per_atom": 47, "magnetic_order": "none"}, "notes_on_the_results": {"notes": ["Within 1.5 eV of the Fermi level the density of states, per eV and atom and averaged over about 0.1 eV, is highest (0.63) at −0.40 eV. It stays above half of that from −1.88 to +0.47 eV, which reaches beyond those 1.5 eV. Within 1.5 eV of the Fermi level it is lowest (0.23) at +1.20 eV."]}, "run_times": {"this_property": ["Our DFT code, r²SCAN single point with density of states, 2 runs (20 atoms, 6×6×6 k-mesh, 11×11×11 k-mesh for the density of states): 4.7 to 5.2 min each on 16 vCPUs (Intel Xeon).", "Of these, the runs added for the analysis of the shells (methods run: r²SCAN) used 75 vCPU-minutes.", "Of these, the runs added for the analysis of the Fermi level (methods run: r²SCAN) used 83 vCPU-minutes.", "A calculation may also rest on runs that weren't added for it."]}}